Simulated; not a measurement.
{"formula": "Zn2GeSiAs4", "space_group": "I-42m", "property": "relaxed structure and formation energy", "method": {"name": "r²SCAN", "program": "dft", "known_error": "On compounds other than oxides and halides in our tests, it missed measured formation enthalpies by 0.06 eV per atom and volumes by 1.6% on average. Its competing phases and elements may have used one too. Put on one zero, their energies agreed within 0.13 meV per atom in nine of ten, but about one magnetic run in fifty ended in another state."}, "notes": ["A learned potential took the relaxation's first steps, and DFT finished it. No distortion of lower symmetry was looked for, except any that an order of spins or orbitals brings, so the crystal may be unstable against one.", "The hull is built from a list of measured and predicted phases of these elements, in the same method. Most of those were relaxed by a learned potential and then loosely by DFT, which in a few left the potential's cell as it was.", "Our list of phases has no other structure of this formula, so none was compared."], "caution": "Some of these results are doubtful; see the notes after them.", "values": {"formation_energy_eV_per_atom": -0.219, "energy_above_hull_meV_per_atom": 35, "cohesive_energy_eV_per_atom": 3.09, "band_gap_eV": 0.06, "gap_is_direct": false, "least_direct_gap_eV": 0.16, "density_g_per_cm3": 5.02, "volume_Å3_per_atom": 21.96, "magnetic_order": "none", "dimensions_of_bonding": 3, "is_polar": false, "nearest_neighbours_Å": {"Si–As": 2.39, "Zn–As": 2.42, "Ge–As": 2.47}, "neighbours": {"Zn": "4 As at 2.42 Å [ZnAs₄ tetrahedron]", "Ge": "4 As at 2.47 Å [GeAs₄ tetrahedron]", "Si": "4 As at 2.39 Å [SiAs₄ tetrahedron]", "As": "1 Si at 2.39 Å, 2 Zn at 2.42 Å and 1 Ge at 2.47 Å"}, "shortest_distances_of_other_pairs_Å": {"Zn–Zn": 3.93, "Ge–Si": 3.93, "Zn–Ge": 3.97, "Zn–Si": 3.97}, "lowest_mixture_of_other_formulas": [{"formula": "ZnGeAs2", "space_group": "I-42d", "share_of_atoms": 0.5, "formation_energy_eV_per_atom": -0.229, "structure_is_from": "the Materials Project"}, {"formula": "ZnSiAs2", "space_group": "I-42d", "share_of_atoms": 0.5, "formation_energy_eV_per_atom": -0.279, "structure_is_from": "the Materials Project"}], "energy_above_that_mixture_meV_per_atom": 35}, "structure": {"cell": {"a": 5.563, "c": 11.353}, "sites": [["Zn", "4d", 0, 0.5, 0.25], ["Ge", "2a", 0, 0, 0], ["Si", "2b", 0, 0, 0.5], ["As", "8i", 0.2434, 0.2434, 0.3743]], "relaxed_in": "r²SCAN", "before_relaxation": {"source": "a calculated one from the Alexandria database", "space_group": "I-42m", "cell": {"a": 5.644, "c": 11.485}, "sites": [["Zn", "4d", 0, 0.5, 0.25], ["Ge", "2a", 0, 0, 0], ["Si", "2b", 0, 0, 0.5], ["As", "8i", 0.2426, 0.2426, 0.374]]}}, "notes_on_the_results": {"notes": ["With a gap as narrow as this crystal's, r²SCAN can put the wrong valley lowest, as it does in Ge.", "Through its 4 As, Zn shares corners with 4 Zn (Zn–As–Zn 109°), 4 Ge and 4 Si. Through its 4 As, Ge shares corners with 8 Zn and 4 Si. Through its 4 As, Si shares corners with 8 Zn and 4 Ge.", "The formation energy is relative to hcp Zn, diamond Ge, diamond Si and black As (not its usual form).", "No moments survive from a start with parallel spins.", "The band gap is indirect, from Γ to the zone-boundary point k = (0.5, 0.5, 0). The least direct gap lies at Γ. Here k is in the reciprocal axes of the conventional cell.", "In r²SCAN, a gap as narrow as this crystal's is often half the real one, or less."]}, "run_times": {"relaxation_and_ground_state": ["The learned potential PET-MAD, first guess at the structure, which DFT may not use (8 atoms): 13 s on 4 vCPUs (AMD EPYC).", "r²SCAN single point, 5 runs (8 atoms): from 9 s (200 k-points, light settings) to 17 s (600 k-points) on 4 vCPUs (AMD EPYC), summing to 62 s.", "r²SCAN relaxation (8 atoms, 147 k-points, 5 steps): 15 s on 4 vCPUs (AMD EPYC).", "r²SCAN single point with band energies, 3 runs (8 atoms, 245 k-points): from 11 s (bands at 7 k-points) to 27 s (bands at 114 k-points) on 4 vCPUs (AMD EPYC), summing to 49 s.", "Together these used 9.3 vCPU-minutes."]}}